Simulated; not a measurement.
{"formula": "InS", "space_group": "R3m", "property": "self-trapping of a carrier as a small polaron", "of": {"carrier": "electron"}, "method": {"name": "r²SCAN+rVV10 supercell at one k-point, searched from several distortions in PBEsol, with the carrier's self-interaction avoided by taking its energy from an orbital of the distorted, neutral cell and its forces from a run with a twentieth of it", "program": "VASP 6.6.1, with our DFT code for the permittivities", "known_error": "In 34 cases in oxides and halides, of which only three were free holes, it agreed with measurement on whether a carrier traps itself."}, "notes": ["A starting distortion around a single atom was calculated for In, and for no other element.", "The remaining notes are on the crystal's structure and ground state.", "The gap in r²SCAN+rVV10 is typically 20 to 30% too narrow, by our tests."], "values": {"trapping_energy_eV": 0.0}, "structure": {"cell": {"a": 3.869, "c": 24.354}, "sites": [["In", "3a", 0, 0, 0], ["In", "3a", 0, 0, 0.1146], ["S", "3a", 0, 0, 0.2853], ["S", "3a", 0, 0, 0.4959]], "relaxed_in": "r²SCAN+rVV10", "starting_structure": "a calculated one from the Open Quantum Materials Database"}, "ground_state": {"method": "r²SCAN+rVV10", "program": "our DFT code", "energy_above_hull_meV_per_atom": 14, "magnetic_order": "none"}, "notes_on_the_results": {"notes": ["The supercell has 48 atoms, and its images lie 11.4 Å apart. In that cell, at one mean-value k-point, away from Γ, VASP relaxed five starting distortions with PBEsol, in which none bound the electron, and then the likeliest of them with r²SCAN+rVV10. In r²SCAN+rVV10, at that k-point, the undistorted cell's lowest empty orbital is 52% on S and 48% on In, counting only what lies within spheres about the atoms, which would miss much of it if it is s-like.", "No self-trapped electron was found. From the likeliest starting structure it spread too far to count as localised in both functionals, even when the forces that it exerts on the atoms were artificially increased. So the trapping energy is given as 0. A large polaron, wider than the cell, isn't ruled out.", "The remaining notes are on the crystal's structure and ground state.", "The crystal lies 14 meV per atom above another structure of this formula, a measured one (COD 1540925) in space group Pnnm."]}, "run_times": {"this_property": ["Our DFT code, r²SCAN single point, 2 runs (4 atoms): 6 s (100 k-points) and 9 s (432 k-points) on 4 vCPUs (AMD EPYC).", "Our DFT code, r²SCAN single point with band energies, 2 runs (4 atoms, 100 k-points): 6 s (bands at 3 k-points) and 9 s (bands at 82 k-points) on 4 vCPUs (AMD EPYC).", "Our DFT code, r²SCAN DFPT Γ-point phonons, permittivity and Born charges with their ground state (4 atoms, 256 k-points, 1,372-point k-mesh for the density and further k-points of its own for the field's response): 35 s on 16 vCPUs (AMD EPYC)."]}}